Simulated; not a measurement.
{"formula": "La3BeScS7", "space_group": "P6_3", "property": "electric field gradients and quadrupole couplings", "method": {"name": "r²SCAN", "program": "dft", "known_error": "In our tests on 74 crystals, 83 quadrupole couplings of various elements lay typically 10% from the measured ones, and within 25% four times in five, though small ones can be far off."}, "notes": ["The gradients are for atoms at rest. Vzz is the tensor's principal value of largest size. A coupling is the size of eQVzz/h, for the isotope's tabulated quadrupole moment Q (Stone, IAEA, INDC(NDS)-0833, 2021). A site's number counts its element's sites in the structure's order.", "The remaining notes are on the crystal's structure and ground state.", "The gap in r²SCAN is typically 20 to 30% too narrow, by our tests."], "structure": {"cell": {"a": 10.244, "c": 6.107}, "sites": [["La", "6c", 0.1398, 0.3942, 0], ["Be", "2b", "1/3", "2/3", 0.4121], ["Sc", "2a", 0, 0, 0.2916], ["S", "2b", "1/3", "2/3", 0.7605], ["S", "6c", 0.082, 0.2292, 0.5438], ["S", "6c", 0.1141, 0.5938, 0.2819]], "relaxed_in": "r²SCAN", "starting_structure": "a calculated one from the Materials Project"}, "values": {"sites": {"La": {"Vzz_1e21_V_per_m2": 10.5, "asymmetry": 0.49, "isotope": "139La", "quadrupole_coupling_size_MHz": 52.3, "highest_NQR_line_MHz": 10.9}, "Be": {"Vzz_1e21_V_per_m2": 0.052, "asymmetry": 0.0, "isotope": "9Be", "quadrupole_coupling_size_MHz": 0.066, "highest_NQR_line_MHz": 0.033}, "Sc": {"Vzz_1e21_V_per_m2": -1.1, "asymmetry": 0.0, "Vzz_axis": "along c", "isotope": "45Sc", "quadrupole_coupling_size_MHz": 5.85, "highest_NQR_line_MHz": 1.25}, "S1": {"Vzz_1e21_V_per_m2": 2.08, "asymmetry": 0.0, "isotope": "33S", "quadrupole_coupling_size_MHz": 3.48, "highest_NQR_line_MHz": 1.74}, "S2": {"Vzz_1e21_V_per_m2": 1.07, "asymmetry": 0.56, "isotope": "33S", "quadrupole_coupling_size_MHz": 1.79, "highest_NQR_line_MHz": 0.943}, "S3": {"Vzz_1e21_V_per_m2": 2.44, "asymmetry": 0.34, "isotope": "33S", "quadrupole_coupling_size_MHz": 4.1, "highest_NQR_line_MHz": 2.09}}}, "ground_state": {"method": "r²SCAN", "program": "dft", "energy_above_hull_meV_per_atom": 59, "magnetic_order": "none"}, "run_times": {"this_property": ["r²SCAN single point with electric field gradients (24 atoms, 96 k-points): 14 s on 16 vCPUs (AMD EPYC)."]}}